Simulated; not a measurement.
{"formula": "K3GdSi2O7", "space_group": "P6_3/mcm", "property": "Mössbauer parameters", "of": {"nucleus": "155Gd"}, "method": {"name": "r²SCAN", "program": "dft", "known_error": "In our tests its isomer shifts missed 17 measured ones by 0.02 mm/s on average, of a range of 0.7."}, "notes": ["The parameters are for atoms at rest. Velocities are for the γ ray of 86.5 keV. The coupling is eQVzz, for the ground level's tabulated quadrupole moment Q of +1270 mb (Stone, IAEA, INDC(NDS)-0833, 2021). A site's number counts its element's sites in the structure's order.", "The isomer shift is against a source in SmPd₃, from the density at the nucleus by a straight line that is fitted to the measured shifts of 17 sites. Thirteen of those sites are in closely related silicides, and none is in an oxide. In our tests on three metals, Vzz was 0.4 to 1.6 times the measured one.", "Spin–orbit coupling is left out, which can move the gradients at and beside Gd. In our tests it moved some heavy elements' by next to nothing, and Bi's in Bi₂Se₃ by over half.", "The gradients are those of the magnetic state, whose order, uneven filling of the orbitals or slight distortion can give a site a gradient or an asymmetry that the structure's symmetry forbids.", "The remaining notes are on the crystal's structure and ground state.", "The gap in r²SCAN is typically 20 to 30% too narrow, by our tests.", "r²SCAN can choose the wrong magnetic order, or give one to a crystal that really has none."], "caution": "The crystal's structure or ground state is in some doubt; see the notes after the results.", "structure": {"cell": {"a": 9.94, "c": 14.452}, "sites": [["K", "2b", 0, 0, 0], ["K", "4c", "1/3", "2/3", 0.25], ["K", "12k", 0.3314, 0, 0.0896], ["Gd", "2a", 0, 0, 0.25], ["Gd", "4d", "1/3", "2/3", 0], ["Si", "12k", 0.3411, 0, 0.6433], ["O", "6g", 0.595, 0, 0.25], ["O", "12k", 0.178, 0, 0.6463], ["O", "24l", 0.1543, 0.4761, 0.593]], "relaxed_in": "r²SCAN", "starting_structure": "a measured one from the Crystallography Open Database"}, "values": {"sites": {"Gd1": {"isomer_shift_mm_per_s": 0.52, "quadrupole_coupling_mm_per_s": -8.48, "Vzz_1e21_V_per_m2": -19.3, "asymmetry": 0, "Vzz_axis": "along c"}, "Gd2": {"isomer_shift_mm_per_s": 0.5, "quadrupole_coupling_mm_per_s": -1.0, "Vzz_1e21_V_per_m2": -2.26, "asymmetry": 0, "Vzz_axis": "along c"}}, "mean_isomer_shift_mm_per_s": 0.51}, "ground_state": {"method": "r²SCAN", "program": "dft", "energy_above_hull_meV_per_atom": 0, "magnetic_order": "ferromagnetic", "kind_of_order_is_decided_in_this_method": false}, "notes_on_the_results": {"notes": ["No hyperfine field is given, since in our tests at Eu and Gd its contact part was 3 to 8 times the whole measured field.", "The remaining notes are on the crystal's structure and ground state.", "The magnetic order is undecided, since the lowest states are too close to rank with confidence."]}, "run_times": {"this_property": ["r²SCAN single point with electric field gradients (78 atoms, 48 k-points, spin-polarised): 2.6 min on 16 vCPUs (Intel Xeon)."]}}